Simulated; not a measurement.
{"formula": "Y3Mn2Sb3O14", "space_group": "R-3m", "property": "surface energy and band edges", "of": {"face": "(1 1 -2 0)", "termination": "half a plane of Y2Sb2, with 2 O at 0.16 Å beneath it as cut"}, "method": {"name": "r²SCAN+U (U = 1.7 eV on Mn) on a slab", "program": "dft"}, "notes": ["The cut leaves half of one plane on each side, and a face that ends in a whole plane can have very different values.", "The cut breaks 16.2 Y–O (2.29 to 2.58 Å), 8.1 Sb–O (1.94 to 1.99 Å) and 5.4 Mn–O (2.57 Å) bonds per nm², for the two new faces together.", "With a U, the d or f electrons at a face may have several states, and no other was sought.", "The slab is bare and stoichiometric. A learned potential (PET-OMat) chose its cut and starting positions, from which r²SCAN+U relaxed it, with its middle held.", "The values leave out spin–orbit coupling.", "The remaining notes are on the crystal's structure and ground state.", "In our tests on oxides of divalent Mn or Ni, the gap in r²SCAN with a U was mostly too narrow, by up to 1.8 eV.", "r²SCAN+U can choose the wrong magnetic order, or give one to a crystal that really has none."], "caution": "Some of these results are doubtful; see the notes after them.", "values": {"surface_energy_J_per_m2": null, "ionisation_energy_eV": null, "electron_affinity_eV": null}, "structure": {"cell": {"a": 7.39, "c": 17.309}, "sites": [["Y", "9d", 0.5, 0, 0.5], ["Mn", "3a", 0, 0, 0], ["Mn", "3b", 0, 0, 0.5], ["Sb", "9e", 0.5, 0, 0], ["O", "6c", 0, 0, 0.1185], ["O", "18h", 0.1343, 0.8657, 0.6863], ["O", "18h", 0.1521, 0.8479, 0.4449]], "relaxed_in": "r²SCAN+U (U = 1.7 eV on Mn)", "starting_structure": "a calculated one from the Materials Project", "slab": {"atoms": 110, "thickness_A": 18.5, "surface_cell": {"a": 7.18, "b": 10.3, "gamma": 92.4}}}, "ground_state": {"method": "r²SCAN+U", "program": "dft", "energy_above_hull_meV_per_atom": 0, "magnetic_order": "ferrimagnetic", "kind_of_order_is_decided_in_this_method": false}, "notes_on_the_results": {"notes": ["The slab, or the cell that it's set against, may not have kept the crystal's state of spins and orbitals. More than 3.5 Å below the face, neighbouring atoms move 0.6 Å against each other as the slab relaxes, so it may no longer be a piece of this crystal. So its figures are unreliable, and none is given as a value.", "The remaining notes are on the crystal's structure and ground state.", "The magnetic order is undecided, since the lowest states are too close to rank with confidence."], "on_the_method": {"known_error": "None applies, since it gives no value."}}, "run_times": {"this_property": ["The learned potential PET-OMat, first guess at the structure, which DFT may not use (22 atoms): 12 s on 4 vCPUs (Intel Xeon).", "The learned potential PET-OMat, screening and relaxations of candidate slabs, 5 runs: from 69 s (at most 96 atoms, 1 face) to 7.7 min (at most 96 atoms, 8 faces) on 16 vCPUs, summing to 18 min.", "r²SCAN+U single point, 30 runs (spin-polarised): from 21 s (22 atoms, 42 k-points) to 30 min (132 atoms, 40 k-points, cell with vacuum) on 16 vCPUs, summing to 3.7 h.", "r²SCAN+U single point (132 atoms, 40 k-points, spin-polarised, cell with vacuum): 17 min on 32 vCPUs (Intel Xeon).", "r²SCAN+U single point, 2 runs (22 atoms, spin-polarised): 47 s (45 k-points) and 62 s (42 k-points) on 4 vCPUs (Intel Xeon).", "r²SCAN+U relaxation in a fixed cell, 10 runs (spin-polarised, cell with vacuum): from 97 s (66 atoms, 6 k-points, 8 steps) to 27 min (110 atoms, 24 k-points, 11 steps) on 16 vCPUs, summing to 83 min.", "r²SCAN+U single point with band energies, 4 runs (spin-polarised, cell with vacuum): from 9.2 min (110 atoms, 12 k-points, bands at 14 k-points) to 32 min (132 atoms, 40 k-points, bands at 14 k-points) on 16 vCPUs (Intel Xeon), summing to 69 min.", "r²SCAN+U single point with band energies (22 atoms, 3×3×3 k-mesh, bands at 1 k-point, spin-polarised): 18 s on 4 vCPUs (Intel Xeon).", "HSE06 single point, 4 runs (spin-polarised): from 55 s (22 atoms, 3×3×3 k-mesh) to 29 min (88 atoms, 6 k-points, cell with vacuum) on 16 vCPUs (Intel Xeon), summing to 55 min.", "Together these used 129 vCPU-hours.", "These runs were for 7 cuts of its faces together."]}}